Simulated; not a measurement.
{"formula": "MnP4", "space_group": "Cc", "property": "point defect", "of": {"defect": "Si on P's site", "site": ["P", "4a", 0.0303, 0.4183, 0.7624]}, "method": {"name": "HSE06 supercell at one k-point, with the atoms held where r²SCAN left them after a search in PBEsol, and corrected for its size", "program": "VASP 6.6.1, with our DFT code for the band gap and the permittivities, and pydefect 0.10.1 for the correction", "known_error": "Only two deep acceptors' levels were checked, which were 0.06 and 0.13 eV deeper than measured."}, "notes": ["Only the nearest neighbours are listed, so longer bonds may be left out."], "caution": "Some of these results are doubtful; see the notes after them.", "values": {"host_band_gap_eV": 1.72, "stable_charges": null, "transition_levels": [{"charges": "0/-1", "above_valence_band_eV": null, "below_conduction_band_eV": null}]}, "structure": {"cell": {"a": 5.096, "b": 10.503, "c": 10.859, "beta": 93.82}, "sites": [["Mn", "4a", 0, 0.1, 0], ["Mn", "4a", 0.2184, 0.2278, 0.2217], ["P", "4a", 0.0186, 0.1156, 0.7875], ["P", "4a", 0.0303, 0.4183, 0.7624], ["P", "4a", 0.1873, 0.4498, 0.9573], ["P", "4a", 0.1951, 0.2467, 0.4405], ["P", "4a", 0.2885, 0.0555, 0.5215], ["P", "4a", 0.3033, 0.2533, 0.021], ["P", "4a", 0.4135, 0.1199, 0.7113], ["P", "4a", 0.425, 0.4276, 0.6966]], "relaxed_in": "r²SCAN", "starting_structure": "a calculated one from the Materials Project"}, "ground_state": {"method": "r²SCAN", "program": "our DFT code", "energy_above_hull_meV_per_atom": 0, "magnetic_order": "none"}, "notes_on_the_results": {"notes": ["Charges from +1 to −1 were calculated, in a supercell of 80 atoms whose images lie 10.2 Å apart. There, at one mean-value k-point, away from Γ, VASP relaxed ten defect structures with PBEsol, and then, with r²SCAN, the best at each charge that the defect held. A relaxation stops, often at its first step in the second functional, once it is predicted to gain under 4 meV more in the first or 8 meV in the second, and that gain is counted. One that runs out of steps may have up to 50 meV left. The size correction (after Kumagai and Oba) uses a static permittivity of 20 to 23 by axis. Of three sites it is on the one that is lowest at a charge of −1, by 0.14 and 0.14 eV in PBEsol. Its other charges were started only there, and on another site its levels may differ. Of the eight sites that P has, only three were calculated.", "VASP then ran HSE06 on two of the defect's structures and on the perfect cell, with the atoms held. Those are the states that were stable in r²SCAN or might become so, and the hybrid hasn't tested any other charge. The valence-band top is the perfect cell's highest level, moved by r²SCAN's step from its k-point to the true top, and the gap of 1.7 eV is HSE06's by our DFT code.", "A carrier that is widely spread in r²SCAN isn't shown to be localised in the hybrid. In so small a cell its exchange with itself and the size correction then make its level too deep, so that isn't settled. In our tests such acceptors came out 0.15 to 0.35 eV deeper than measured.", "As the Fermi level rises through the gap, the defect's charge seems to go from 0 to −1. (0/−1) isn't settled, and came out 1.71 eV above the valence-band top and 0.01 eV below the conduction-band bottom. No positive state was found to be stable in the gap.", "Counting from the valence-band top, the study from r²SCAN's energies, in the same gap, has (0/−1) at 0.04 eV.", "At a charge of −1, it has 3 P at 2.21 to 2.28 Å and 1 Mn at 2.26 Å, where P had 3 P at 2.18 to 2.26 Å and 1 Mn at 2.23 Å. At a charge of 0, with one unpaired electron, it has 3 P at 2.21 to 2.28 Å and 1 Mn at 2.25 Å, where P had 3 P at 2.18 to 2.26 Å and 1 Mn at 2.23 Å.", "At a charge of 0, HSE06 leaves a force of 1.1 eV/Å, net of any in the perfect cell, on an atom, so that state might gain up to some tenths of an eV by relaxing.", "At a charge of 0 the host's own atoms have taken moments in the hybrid, which the runs without spin lack. That can make it far too stable, so these levels and energies can't be trusted.", "Another form of this crystal is 1 meV per atom lower, so this one may be unstable to a distortion that this supercell can't hold.", "The remaining notes are on the crystal's structure and ground state.", "At its size, the gap in r²SCAN is typically 20 to 40% too narrow, by our tests, and can be under half the real one."]}, "run_times": {"this_property": ["Our DFT code, r²SCAN single point (20 atoms, 40 k-points): 15 s on 4 vCPUs (Intel Xeon 6975P-C).", "Our DFT code, HSE06 single point with band energies (20 atoms, 75 k-points, bands at 4 k-points): 14 min on 16 vCPUs (Intel Xeon).", "Our DFT code, r²SCAN single point with band energies (20 atoms, 75 k-points, bands at 4 k-points): 18 s on 4 vCPUs (Intel Xeon 6975P-C).", "Our DFT code, r²SCAN DFPT Γ-point phonons, permittivity and Born charges with their ground state (20 atoms, 144 k-points, further k-points of its own for the field's response): 8 s on one H100 GPU.", "pydefect, finite-size charge corrections, 10 runs: 2 to 4 s each on 4 vCPUs (AMD EPYC), summing to 29 s.", "Its runs, timed or not, include those on the perfect crystal, and the semilocal search for the defect's structures."]}}